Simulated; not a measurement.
{"formula": "Ni3ZnB2", "space_group": "C2/m", "property": "plasma frequency and Fermi velocity", "method": {"name": "r²SCAN", "program": "The DFT code and BoltzTraP2 26.3.1", "known_error": "In our tests on 28 metals, its plasma frequencies missed the measured ones by 13% in the median and were mostly too high, most of all in the magnets Fe and FeSn, at 1.7 and 2.6 times the measured."}, "notes": ["BoltzTraP2 interpolated the bands from 514 irreducible k-points. The sums over the Fermi surface are at 300 K, without spin–orbit coupling. The plasma frequency is Drude's, unscreened. All electrons are taken to have one mean free path λ, which isn't calculated. Correlations that make electrons heavier are left out."], "caution": "The crystal's structure or ground state is in some doubt; see the notes after the results.", "values": {"plasma_frequency_eV": 3.76, "rms_fermi_velocity_1e5_m_per_s": 3.98, "resistivity_times_mean_free_path_1e-16_ohm_m2": 14.9, "lowest_plasma_frequency_eV": 3.11, "highest_plasma_frequency_eV": 4.34, "resistivity_times_mean_free_path_along_best_axis_1e-16_ohm_m2": 11.3, "resistivity_times_mean_free_path_along_worst_axis_1e-16_ohm_m2": 20.2}, "structure": {"cell": {"a": 9.425, "b": 2.854, "c": 8.359, "beta": 101.36}, "sites": [["Ni", "4i", 0.0054, 0, 0.2106], ["Ni", "4i", 0.1383, 0, 0.502], ["Ni", "4i", 0.282, 0, 0.2482], ["Zn", "4i", 0.3617, 0, 0.9753], ["B", "4i", 0.3434, 0, 0.6852], ["B", "4i", 0.4847, 0, 0.3872]], "relaxed_in": "r²SCAN", "starting_structure": "a measured one from the Crystallography Open Database"}, "ground_state": {"method": "r²SCAN", "program": "dft", "energy_above_hull_meV_per_atom": 0, "magnetic_order": "none"}, "notes_on_the_results": {"notes": ["The plasma frequency is 4.34 eV along b, 3.72 at 4° from the normal to the ab plane and 3.11 at 4° from a, with a root mean square of 3.76.", "The resistivity times λ is 11.3 × 10⁻¹⁶ Ω m² along b, 15.7 at 5° from the normal to the ab plane and 20.2 at 5° from a, with a harmonic mean of 14.9.", "The remaining notes are on the crystal's structure and ground state.", "Learned potentials relaxed some other structures of this formula and put them higher, and DFT didn't calculate them, so one may still be lower."]}, "run_times": {"this_property": ["r²SCAN single point with band energies, 3 runs (12 atoms, 432 k-points): from 13 s (bands at 320 k-points) to 22 s (bands at 514 k-points) on 16 vCPUs, summing to 54 s.", "BoltzTraP2, band interpolation and Boltzmann transport, 2 runs (12 atoms, 5 bands): 5 s (208 irreducible k-points) and 5 s (514 irreducible k-points) on 4 vCPUs (AMD EPYC).", "Together these used 15 vCPU-minutes."]}}